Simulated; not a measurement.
{"formula": "ScGa2Br5", "space_group": "C2/c", "property": "band gap", "method": {"name": "HSE06, without phonons or spin–orbit coupling, but for the values that name the coupling", "program": "dft", "known_error": "In our tests on 31 oxides and halides of Zn, Cd, Ga, In, Ge, Sn or Sb, HSE06's gap was nearly always narrower than the measured one, by 0.55 eV on average."}, "notes": ["HSE06's band edges were sought on its k-mesh, at points where the ground state's bands lie at or near their edges, and where its own levels pointed to a narrower gap. So a place that symmetry doesn't fix is usually taken from those bands, and is only rough.", "Coordinates of k are in the reciprocal axes of the conventional cell."], "caution": "The crystal's structure or ground state is in some doubt; see the notes after the results.", "values": {"band_gap_eV": 2.91, "gap_type": "indirect", "valence_top_at": "near k = (0.47, 0.02, −0.13)", "conduction_bottom_at": "zone-boundary point k = (0.5, 0.5, 0)", "least_direct_gap_eV": 2.97, "least_direct_gap_at": "zone-boundary point k = (0.5, 0.5, 0)", "band_gap_with_spin_orbit_eV": 2.89}, "structure": {"cell": {"a": 17.83, "b": 6.589, "c": 9.694, "beta": 126.1}, "sites": [["Sc", "4a", 0, 0, 0], ["Ga", "8f", 0.1897, 0.5743, 0.3385], ["Br", "4e", 0, 0.8246, 0.25], ["Br", "8f", 0.079, 0.3253, 0.4908], ["Br", "8f", 0.1685, 0.151, 0.2297]], "relaxed_in": "r²SCAN+rVV10", "starting_structure": "a calculated one from the Alexandria database"}, "ground_state": {"method": "r²SCAN+rVV10", "program": "dft", "energy_above_hull_meV_per_atom": 87, "band_gap_eV": 2.27, "magnetic_order": "none"}, "notes_on_the_results": {"notes": ["The gap with spin–orbit coupling is HSE06's, less the 0.02 eV that the coupling takes from the gap in r²SCAN on this structure.", "The remaining notes are on the crystal's structure and ground state.", "The crystal's relaxation moved far from the starting structure."]}, "run_times": {"this_property": ["HSE06 single point with band energies (16 atoms, 30 k-points, bands at 5 k-points): 40 s on 32 vCPUs (Intel Xeon).", "r²SCAN single point (16 atoms, 24 k-points): 10 s on 4 vCPUs (Intel Xeon).", "r²SCAN single point (16 atoms, 96 k-points): 10 s on 16 vCPUs (Intel Xeon).", "r²SCAN single point with band energies, 2 runs (16 atoms, 24 k-points): 5 s (bands at 38 k-points) and 11 s (bands at 65 k-points) on 16 vCPUs.", "r²SCAN single point with band energies (16 atoms, 24 k-points, bands at 15 k-points): 26 s on 4 vCPUs (Intel Xeon).", "r²SCAN+SOC single point with band energies (16 atoms, 24 k-points, with a search for the band edges over many further k-points): 30 s on 16 vCPUs (Intel Xeon).", "Together these used 39 vCPU-minutes.", "Of these, the runs added for a study of the band edges with spin–orbit coupling (methods run: r²SCAN, r²SCAN+SOC) used 17 vCPU-minutes.", "A calculation may also rest on runs that weren't added for it."]}}